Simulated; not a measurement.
{"formula": "C22H26CdN8O6", "space_group": "P-1", "property": "band gap", "method": {"name": "HSE06, without phonons or spin–orbit coupling, but for the values that name the coupling", "program": "dft", "known_error": "In our tests on crystals of molecules or rare-gas atoms, HSE06's gap was 2 to 4.6 eV narrower than our G₀W₀'s and 3.8 narrower than one measured band gap, though 0.3 above one edge of absorption."}, "notes": ["The nitrate ion also absorbs light near 4.1 eV, by an excitation within the ion, which a band gap leaves out (in water at 303 nm: Holliman et al., 2017, Sci. Rep. 7, 11105).", "Coordinates of k are in the reciprocal axes of the conventional cell."], "values": {"band_gap_eV": 4.45, "gap_type": "indirect, but nearly direct", "valence_top_at": "Γ", "conduction_bottom_at": "zone-boundary point k = (0, 0.5, −0.5)", "least_direct_gap_eV": 4.46, "least_direct_gap_at": "Γ", "band_gap_with_spin_orbit_eV": 4.45}, "structure": {"cell": {"a": 7.92, "b": 8.931, "c": 9.588, "alpha": 111.59, "beta": 112.72, "gamma": 93.4}, "sites": [["Cd", "1a", 0, 0, 0], ["C", "2i", 0.1057, 0.7357, 0.7119], ["C", "2i", 0.2359, 0.6182, 0.7005], ["C", "2i", 0.2512, 0.8566, 0.4593], ["C", "2i", 0.2683, 0.74, 0.9816], ["C", "2i", 0.2556, 0.7049, 0.3493], ["C", "2i", 0.3677, 0.8934, 0.1404], ["C", "2i", 0.3849, 0.6879, 0.8814], ["C", "2i", 0.4138, 0.6373, 0.3893], ["C", "2i", 0.4112, 0.9374, 0.6104], ["C", "2i", 0.43, 0.1301, 0.3471], ["C", "2i", 0.4279, 0.2822, 0.4586], ["O", "2i", 0.1307, 0.1182, 0.8626], ["O", "2i", 0.1481, 0.3756, 1.0134], ["O", "2i", 0.234, 0.3144, 0.8139], ["N", "2i", 0.0883, 0.7596, 0.8671], ["N", "2i", 0.1706, 0.2707, 0.8978], ["N", "2i", 0.2948, 0.0211, 0.1899], ["N", "2i", 0.4564, 0.087, 0.745], ["H", "2i", -0.016, 0.668, 0.8423], ["H", "2i", 0.033, 0.3098, 0.3939], ["H", "2i", 0.1692, 0.8551, 0.7259], ["H", "2i", 0.1298, 0.9096, 0.4277], ["H", "2i", 0.1356, 0.6373, 0.2287], ["H", "2i", 0.1616, 0.4927, 0.6634], ["H", "2i", 0.2348, 0.6397, 0.0135], ["H", "2i", 0.2943, 0.6162, 0.6139], ["H", "2i", 0.308, 0.3367, 0.4275], ["H", "2i", 0.3709, 0.1682, 0.7581], ["H", "2i", 0.4109, 0.5194, 0.2986], ["H", "2i", 0.4864, 0.796, 0.9095], ["H", "2i", 0.4606, 0.5975, 0.911]], "relaxed_in": "r²SCAN+rVV10", "starting_structure": "a measured one from the Crystallography Open Database"}, "ground_state": {"method": "r²SCAN+rVV10", "program": "dft", "energy_above_hull_meV_per_atom": 274, "band_gap_eV": 3.55, "magnetic_order": "none"}, "notes_on_the_results": {"notes": ["Spin–orbit coupling doesn't change the gap in r²SCAN on this structure, and so is taken not to change HSE06's.", "The remaining notes are on the crystal's structure and ground state.", "Its volume ends 7% smaller than in the measured structure from which it began. The calculation leaves out thermal and zero-point expansion."]}, "run_times": {"this_property": ["HSE06 single point with band energies (63 atoms, 12 k-points, bands at 6 k-points): 26 s on 16 vCPUs (AMD EPYC).", "r²SCAN single point, 2 runs (63 atoms): 7 s (3×3×3 k-mesh) and 25 s (80 k-points) on 16 vCPUs.", "r²SCAN single point with band energies, 2 runs (63 atoms, 3×3×3 k-mesh): 22 s (bands at 107 k-points) and 30 s (bands at 52 k-points) on 16 vCPUs.", "r²SCAN+SOC single point with band energies (63 atoms, 3×3×3 k-mesh, with a search for the band edges over many further k-points): 50 s on 16 vCPUs (Intel Xeon).", "Together these used 43 vCPU-minutes.", "Of these, the runs added for a study of the band edges with spin–orbit coupling (methods run: r²SCAN, r²SCAN+SOC) used 36 vCPU-minutes.", "A calculation may also rest on runs that weren't added for it."]}}